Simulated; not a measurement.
{"formula": "Mg3Si4O10(O2)", "space_group": "Cc", "property": "effective masses", "method": {"name": "r²SCAN+rVV10 without spin–orbit coupling or phonons, as the bare bands' conductivity masses, averaged over each edge's carriers at 300 K", "program": "The DFT code and BoltzTraP2 26.3.1"}, "notes": ["The layers lie in the ab plane.", "A carrier's mass is the harmonic mean over directions.", "The distance to the next band is the least at one k-point, among the states within 0.1 eV of the edge.", "A density-of-states mass gives the effective density of states at 300 K, and can lie under the conductivity mass where a band isn't parabolic.", "Values are capped at 50 mₑ. A heavier mass is only rough, and the interpolation's noise can make it far too light.", "The remaining notes are on the crystal's structure and ground state.", "The gap in r²SCAN+rVV10 is typically 20 to 30% too narrow, by our tests."], "caution": "Some of these results are doubtful; see the notes after them.", "values": {"electron_mass_mₑ": 6.9, "electron_masses_by_direction_mₑ": {"at 6° from a": 4.4, "along b": 7.1, "at 6° from the normal to the ab plane": 16}, "electron_mass_within_layers_mₑ": 5.5, "electron_density_of_states_mass_mₑ": 4.9, "effective_density_of_conduction_states_at_300_K_per_cm3": 2.7e+20, "conduction_bottom_at": "Γ", "distance_to_the_next_conduction_band_eV": 0.0, "hole_mass_mₑ": "over 50", "hole_masses_by_direction_mₑ": {"along b": "over 50", "along a": "over 50", "normal to the ab plane": "over 50"}, "hole_mass_within_layers_mₑ": "over 50", "hole_density_of_states_mass_mₑ": 26, "effective_density_of_valence_states_at_300_K_per_cm3": 3.4e+21, "valence_top_at": "Γ", "distance_to_the_next_valence_band_eV": 0.0}, "structure": {"cell": {"a": 5.391, "b": 9.093, "c": 18.757, "beta": 96.66}, "sites": [["Mg", "4a", 0, 0.0072, 0], ["Mg", "4a", 0.0324, 0.3366, 0.4999], ["Mg", "4a", 0.0645, 0.3197, 0.9993], ["Si", "4a", 0.2662, 0.4951, 0.6488], ["Si", "4a", 0.2667, 0.1689, 0.1485], ["Si", "4a", 0.2973, 0.3421, 0.3508], ["Si", "4a", 0.2989, 0.3219, 0.8509], ["O", "4a", 0.029, 0.2681, 0.3228], ["O", "4a", 0.0308, 0.2465, 0.8239], ["O", "4a", 0.2314, 0.4937, 0.5611], ["O", "4a", 0.2348, 0.1715, 0.061], ["O", "4a", 0.2647, 0.3371, 0.1776], ["O", "4a", 0.2527, 0.1322, 0.5338], ["O", "4a", 0.3124, 0.0405, 0.4657], ["O", "4a", 0.2999, 0.4896, 0.8219], ["O", "4a", 0.3286, 0.3446, 0.4383], ["O", "4a", 0.3342, 0.3207, 0.9386], ["O", "4a", 0.5341, 0.4194, 0.6762], ["O", "4a", 0.5352, 0.0952, 0.1762]], "relaxed_in": "r²SCAN+rVV10", "starting_structure": "a calculated one from the Alexandria database"}, "ground_state": {"method": "r²SCAN+rVV10", "program": "dft", "energy_above_hull_meV_per_atom": 118, "magnetic_order": "none"}, "notes_on_the_results": {"notes": ["Holes, whose edge lies at Γ: 72 mₑ along b, 150 along a and over 29000 normal to the ab plane, with a harmonic mean of 150. Within the layers the mass runs from 72 mₑ along b to 150 along a, with a harmonic mean of 98. Their density-of-states mass, with all bands and valleys, is 26.2 mₑ. Two bands meet at the edge.", "The remaining notes are on the crystal's structure and ground state.", "Another structure of this formula, one from the Materials Project in space group P-1, lies 7 meV per atom below the crystal."], "on_the_method": {"known_error": "We have no test on bands as narrow as its electrons' and holes', whose masses depend strongly on the functional, and whose real carriers often hop as small polarons."}}, "run_times": {"this_property": ["r²SCAN+rVV10 single point with band energies, 5 runs (38 atoms, 24 k-points): from 17 s (bands at 19 k-points) to 2.2 min (bands at 320 k-points) on 16 vCPUs (AMD EPYC), summing to 5.5 min.", "BoltzTraP2, band interpolation and Boltzmann transport (38 atoms, 4 bands, 115 irreducible k-points): 4 s on 4 vCPUs (AMD EPYC).", "Together these used 88 vCPU-minutes."]}}